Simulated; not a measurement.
{"formula": "Ba3TiS5", "space_group": "I4/mcm", "property": "point defect", "of": {"defect": "Nb on Ti's site"}, "method": {"name": "r²SCAN+rVV10 supercell at one k-point, searched from several starting structures in PBEsol, corrected for its size, and set against HSE06's band edges", "program": "VASP 6.6.1, with our DFT code for the band edges and the permittivity, and pydefect 0.10.1 for the correction", "known_error": "Twenty donors' levels were 0.15 eV from measured ones on average, but the seven deeper than 0.1 eV were 0.4 off and the worst 1.4; formation energies were 0.5 eV off for Schottky and Frenkel pairs, nearly all in halides, and a like calculation of neutral oxygen vacancies was 0.8 eV off."}, "notes": ["Charges from +1 to −1 were calculated, in a supercell of 72 atoms whose images lie 11.9 Å apart. There, at one mean-value k-point, away from Γ, VASP relaxed ten defect structures with PBEsol, and then, with r²SCAN+rVV10, the best at each charge that the defect held. A relaxation stops, often at its first step in the second functional, once it is predicted to gain under 4 meV more in the first or 8 meV in the second, and that gain is counted. One that runs out of steps may have up to 50 meV left. The size correction (after Kumagai and Oba) uses a static permittivity of 14 to 24 by axis.", "The remaining notes are on the crystal's structure and ground state.", "The gap in r²SCAN+rVV10 is typically 20 to 30% too narrow, by our tests."], "caution": "Some of these results are doubtful; see the notes after them.", "values": {"host_band_gap_eV": 2.21, "stable_charges": [1, 0], "further_charges_may_be_stable": true, "transition_levels": [{"charges": "+1/0", "above_valence_band_eV": 1.55, "below_conduction_band_eV": 0.65, "kind": "electron localised at the defect"}], "formation_energy_with_fermi_level_at_valence_band_top_eV": {"+1": -0.82, "0": 0.73, "-1": 3.15}, "formation_energy_with_fermi_level_in_mid_gap_eV": 0.28, "growth_for_these_energies": {"favours_the_defect": "most", "chemical_potentials_from_elements_at_0_K_eV": {"Nb": -2.74, "Ti": -4.08}, "in_equilibrium_with": ["solid BaS from the Materials Project", "solid BaNb₃S₆ (structure by analogy)", "solid Ba₈Nb₇S₂₄ from the Materials Project"]}, "unpaired_electrons": {"+1": 0, "0": 1}, "capture_of_a_carrier": {"charge_before": 0, "captures": "hole", "zero_phonon_line_eV": 1.55, "relaxation_energy_eV": 0.39, "mean_phonon_energy_meV": 38, "huang_rhys_factor": 10.1, "classical_barrier_to_nonradiative_capture_eV": 0.88, "emission_peak_if_radiative_eV": 1.17, "emission_width_at_300_K_eV": 0.36}}, "structure": {"cell": {"a": 8.421, "c": 13.869}, "sites": [["Ba", "4a", 0, 0, 0.25], ["Ba", "8h", 0.1612, 0.6612, 0], ["Ti", "4b", 0, 0.5, 0.25], ["S", "4c", 0, 0, 0], ["S", "16l", 0.1492, 0.6492, 0.3478]], "relaxed_in": "r²SCAN+rVV10", "starting_structure": "a measured one from the Crystallography Open Database"}, "ground_state": {"method": "r²SCAN+rVV10", "program": "our DFT code", "energy_above_hull_meV_per_atom": 0, "magnetic_order": "none"}, "notes_on_the_results": {"notes": ["Aligned by the mean electrostatic potential, HSE06's valence-band top lies 0.33 eV below r²SCAN+rVV10's, and its conduction-band bottom 0.26 eV above r²SCAN+rVV10's, whose gap is 1.61 eV with the supercell's settings. Unless it is said below, a deep level stays put while those edges move, so its depth changes by that edge's shift.", "At the level (+1/0) the electron is localised on a single Nb (one with 4 S neighbours). Its energy is taken from the orbital that it fills, in the distorted cell with that orbital empty, since r²SCAN would spread it out, and moves with the conduction-band bottom from r²SCAN to HSE06. It isn't known whether the defect can turn negative, since no starting structure put a second electron into the first one's distortion.", "At a charge of +1, it has 4 S at 2.27 Å, where Ti had 4 S at 2.24 Å. At a charge of 0 the defect has the localised electron. 71% of its orbital is on one Nb. The Nb's 4 bonds to S, of 2.27 Å, lengthen by 0.04 Å.", "At a charge of 0 the defect can capture a hole from the valence-band top, which frees 1.55 eV. The atoms then move, by 2.4 amu^½ Å in mass-weighted distance, and give 0.39 eV to phonons, so the emission peaks at 1.17 eV. Of that relaxation, 0.18 eV is the correction for the cell's size, mostly for the ions' polarisation beyond it. The motion and its forces are only those within the cell. By the forces that set off that motion, the phonons' mean energy is 38 meV, and so the Huang–Rhys factor is 10. That makes the band 0.29 eV wide at half its height in the cold, and 0.36 eV at 300 K. The two states' parabolas cross 0.88 eV up, which is the classical barrier to capture without light. Any error in HSE06's gap passes into these energies. Stiff modes rule the phonons' mean energy, so the Huang–Rhys factor is a lower bound. In our tests in GaN, this method's emission peaks were 0.15 to 0.9 eV too low.", "Where Nb has a partly filled d or f shell, its levels are less sure, since r²SCAN misplaces such a shell. At a charge of −1 the extra electrons spread widely from each of the search's usual starting structures that settled in PBEsol, whose conduction band lies too low. So three distorted starting structures were relaxed again at a k-point where that band lies 0.29 eV higher. None gave a settled structure with those electrons localised in the gap. A DX centre isn't ruled out.", "With the Fermi level less than 0.82 eV above the valence-band top its energy is below zero, so it would form until it had pushed the Fermi level back.", "At a charge of −1, where it isn't stable, the last carriers may be the band's own, which only so small a cell holds near the defect. Only the nearest neighbours are listed, so longer bonds may be left out."]}, "run_times": {"this_property": ["Our DFT code, r²SCAN single point, 2 runs (18 atoms): 11 s (3×3×3 k-mesh) and 15 s (75 k-points) on 4 vCPUs (AMD EPYC).", "Our DFT code, r²SCAN single point with band energies (18 atoms, 3×3×3 k-mesh, bands at 38 k-points): 11 s on 16 vCPUs (AMD EPYC).", "Our DFT code, r²SCAN single point with band energies, 2 runs (18 atoms): 17 s (75 k-points, bands at 4 k-points) and 19 s (3×3×3 k-mesh, bands at 17 k-points) on 4 vCPUs (AMD EPYC).", "Our DFT code, HSE06 single point with band energies (18 atoms, 3×3×3 k-mesh, bands at 3 k-points): 1.9 min on 16 vCPUs (AMD EPYC).", "Our DFT code, r²SCAN DFPT Γ-point phonons, permittivity and Born charges with their ground state (18 atoms, 32 k-points, further k-points of its own for the field's response): 56 s on 16 vCPUs (AMD EPYC).", "pydefect, finite-size charge corrections, 16 runs: 3 to 6 s each on 4 vCPUs (AMD EPYC), summing to 56 s.", "Its runs, timed or not, include those on the perfect crystal, and any on an element, but not those behind its hull of competing phases."]}}